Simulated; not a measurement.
{"series": "The ions of Fe(CO)3L (L neutral), in the gas", "what_changes": "the ligand L", "about": "These values are gathered from the members' own records, and the series may have further members that aren't given here. A pair of members is compared in the methods that have both. The methods disagree on it if two put it in opposite orders, each by more than any stated margin, and it's otherwise too close to tell if one is within that margin. Signs are counted likewise. A percentage is null where the mean size is within the margin. Agreement between methods doesn't show that they're right.", "quantities": [{"quantity": "the vertical ionisation energy, in eV", "methods_and_checks": ["Single points in PySCF, in a triple-zeta basis with diffuse functions (quadruple zeta for CCSD(T)), on ωB97X-D3(BJ) structures, with a shared spin–orbit shift and, unless the value is vertical, zero-point energy. A member may never have been made. The check that follows covers only the members that are marked as within it. On 24 measured vertical ionisation energies of transition metals' compounds (d⁰ and d¹⁰ halides and oxides, metallocenes and two carbonyls), ωB97M-V is off by a mean of 0.22 eV (2.3%), which passes the limit of 5% that was set beforehand, as do its trends."], "members": [{"member": "Fe(chd)(CO)3 (L = chd, 1,3-cyclohexadiene)", "note": "The double hybrid lies 0.71 eV outside the other functionals' range for this value. Either side may be wrong, as where one determinant describes a species badly.", "ωB97M-V": 7.81, "PBE0-D3(BJ)": 7.87, "r²SCAN-D4": 8.04, "B2GP-PLYP-D3(BJ)": 8.75}, {"member": "Fe(C4H6)(CO)3 (L = C4H6, butadiene)", "ωB97M-V": 7.98, "PBE0-D3(BJ)": 8.05, "r²SCAN-D4": 8.25, "B2GP-PLYP-D3(BJ)": 8.83}, {"member": "Fe(dmbd)(CO)3 (L = dmbd, 2,3-dimethylbutadiene)", "note": "The double hybrid lies 0.63 eV outside the other functionals' range for this value. Either side may be wrong, as where one determinant describes a species badly.", "ωB97M-V": 7.78, "PBE0-D3(BJ)": 7.83, "r²SCAN-D4": 8.0, "B2GP-PLYP-D3(BJ)": 8.64}, {"member": "Fe(C2H4)(CO)3 (L = C2H4, ethylene)", "note": "The methods disagree on the spin of Fe(C2H4)(CO)3: the singlet is lower in B2GP-PLYP-D3(BJ), by up to 1.22 eV. The relaxed Fe(C2H4)(CO)3 is taken as the triplet in every method. In the reference determinant of B2GP-PLYP-D3(BJ), Fe(C2H4)(CO)3 is a mixture of spins (⟨S²⟩ is 2.67, against 2.00 for a pure triplet), which makes B2GP-PLYP-D3(BJ) less sure.", "ωB97M-V": 7.29, "PBE0-D3(BJ)": 7.51, "r²SCAN-D4": 7.95, "B2GP-PLYP-D3(BJ)": 7.35}, {"member": "Fe(C2Me2)(CO)3 (L = C2Me2, 2-butyne)", "note": "The double hybrid lies 0.71 eV outside the other functionals' range for this value. Either side may be wrong, as where one determinant describes a species badly.", "ωB97M-V": 7.97, "PBE0-D3(BJ)": 8.05, "r²SCAN-D4": 8.23, "B2GP-PLYP-D3(BJ)": 8.94}, {"member": "Fe(CO)4 (L = CO, carbonyl)", "note": "The methods disagree on the spin of Fe(CO)4: the singlet is lower in B2GP-PLYP-D3(BJ), by up to 1.11 eV. The relaxed Fe(CO)4 is taken as the triplet in every method. In the reference determinant of B2GP-PLYP-D3(BJ), Fe(CO)4 is a mixture of spins (⟨S²⟩ is 2.44, against 2.00 for a pure triplet), which makes B2GP-PLYP-D3(BJ) less sure.", "ωB97M-V": 7.89, "PBE0-D3(BJ)": 8.25, "r²SCAN-D4": 8.56, "B2GP-PLYP-D3(BJ)": 8.41, "CCSD(T)": 8.18}, {"member": "Fe(CO)3(N2) (L = N2, dinitrogen)", "note": "In the reference determinant of CCSD(T), Fe(CO)3(N2) is a mixture of spins (⟨S²⟩ is 2.36, against 2.00 for a pure triplet), which makes CCSD(T) and B2GP-PLYP-D3(BJ) less sure.", "ωB97M-V": 7.51, "PBE0-D3(BJ)": 7.78, "r²SCAN-D4": 8.32, "B2GP-PLYP-D3(BJ)": 7.59, "CCSD(T)": 7.8}, {"member": "Fe(CO)3(CNMe) (L = CNMe, methyl isocyanide)", "note": "The methods disagree on the spin of Fe(CO)3(CNMe): the singlet is lower in B2GP-PLYP-D3(BJ), by up to 1.66 eV. The relaxed Fe(CO)3(CNMe) is taken as the triplet in every method. In the reference determinant of B2GP-PLYP-D3(BJ), Fe(CO)3(CNMe) is a mixture of spins (⟨S²⟩ is 2.63, against 2.00 for a pure triplet), which makes B2GP-PLYP-D3(BJ) less sure.", "ωB97M-V": 6.83, "PBE0-D3(BJ)": 7.03, "r²SCAN-D4": 7.48, "B2GP-PLYP-D3(BJ)": 6.93}, {"member": "Fe(CO)3(PF3) (L = PF3, trifluorophosphine)", "note": "The methods disagree on the spin of Fe(CO)3(PF3): the singlet is lower in B2GP-PLYP-D3(BJ), by up to 0.17 eV. The relaxed Fe(CO)3(PF3) is taken as the triplet in every method. ωB97M-V lies 0.31 eV outside the other functionals' range for this value, so the main value is unsure. In smaller compounds of transition metals where it did so, CCSD(T) usually lay towards the others. Its own record has more doubts.", "ωB97M-V": 8.05, "PBE0-D3(BJ)": 8.36, "r²SCAN-D4": 8.55, "B2GP-PLYP-D3(BJ)": 8.76}, {"member": "Fe(CO)3(PH3) (L = PH3, phosphine)", "note": "The methods disagree on the spin of Fe(CO)3(PH3): the singlet is lower in B2GP-PLYP-D3(BJ), by up to 1.57 eV. The relaxed Fe(CO)3(PH3) is taken as the triplet in every method. In the reference determinant of CCSD(T), Fe(CO)3(PH3) is a mixture of spins (⟨S²⟩ is 2.31, against 2.00 for a pure triplet), which makes CCSD(T) and B2GP-PLYP-D3(BJ) less sure.", "ωB97M-V": 7.17, "PBE0-D3(BJ)": 7.35, "r²SCAN-D4": 7.78, "B2GP-PLYP-D3(BJ)": 7.32, "CCSD(T)": 7.45}, {"member": "Fe(CO)3(NH3) (L = NH3, ammine)", "note": "In the reference determinant of CCSD(T), Fe(CO)3(NH3) is a mixture of spins (⟨S²⟩ is 2.49, against 2.00 for a pure triplet), which makes CCSD(T) and B2GP-PLYP-D3(BJ) less sure.", "ωB97M-V": 6.86, "PBE0-D3(BJ)": 7.07, "r²SCAN-D4": 7.5, "B2GP-PLYP-D3(BJ)": 6.83, "CCSD(T)": 7.12}, {"member": "Fe(CO)3(NMe3) (L = NMe3, trimethylamine)", "note": "In the reference determinant of B2GP-PLYP-D3(BJ), Fe(CO)3(NMe3) is a mixture of spins (⟨S²⟩ is 2.84, against 2.00 for a pure triplet), which makes B2GP-PLYP-D3(BJ) less sure.", "ωB97M-V": 6.66, "PBE0-D3(BJ)": 6.84, "r²SCAN-D4": 7.21, "B2GP-PLYP-D3(BJ)": 6.59}, {"member": "Fe(CO)3(py) (L = py, pyridine)", "note": "In the reference determinant of B2GP-PLYP-D3(BJ), Fe(CO)3(py) is a mixture of spins (⟨S²⟩ is 2.84, against 2.00 for a pure triplet), which makes B2GP-PLYP-D3(BJ) less sure.", "ωB97M-V": 6.55, "PBE0-D3(BJ)": 6.76, "r²SCAN-D4": 7.18, "B2GP-PLYP-D3(BJ)": 6.5}, {"member": "Fe(CO)3(NCMe) (L = NCMe, acetonitrile)", "note": "In the reference determinant of B2GP-PLYP-D3(BJ), Fe(CO)3(NCMe) is a mixture of spins (⟨S²⟩ is 2.77, against 2.00 for a pure triplet), which makes B2GP-PLYP-D3(BJ) less sure.", "ωB97M-V": 6.62, "PBE0-D3(BJ)": 6.85, "r²SCAN-D4": 7.33, "B2GP-PLYP-D3(BJ)": 6.63}, {"member": "Fe(CO)3(OH2) (L = OH2, aqua)", "note": "In the reference determinant of CCSD(T), Fe(CO)3(OH2) is a mixture of spins (⟨S²⟩ is 2.55, against 2.00 for a pure triplet), which makes CCSD(T) and B2GP-PLYP-D3(BJ) less sure.", "ωB97M-V": 6.99, "PBE0-D3(BJ)": 7.22, "r²SCAN-D4": 7.68, "B2GP-PLYP-D3(BJ)": 6.93, "CCSD(T)": 7.25}, {"member": "Fe(CO)3(thf) (L = thf, tetrahydrofuran)", "note": "In the reference determinant of B2GP-PLYP-D3(BJ), Fe(CO)3(thf) is a mixture of spins (⟨S²⟩ is 2.87, against 2.00 for a pure triplet), which makes B2GP-PLYP-D3(BJ) less sure.", "ωB97M-V": 6.69, "PBE0-D3(BJ)": 6.9, "r²SCAN-D4": 7.34, "B2GP-PLYP-D3(BJ)": 6.61}, {"member": "Fe(CO)3(SMe2) (L = SMe2, dimethyl sulfide)", "note": "The methods disagree on the spin of Fe(CO)3(SMe2): the singlet is lower in B2GP-PLYP-D3(BJ), by up to 1.73 eV. The relaxed Fe(CO)3(SMe2) is taken as the triplet in every method. In the reference determinant of B2GP-PLYP-D3(BJ), Fe(CO)3(SMe2) is a mixture of spins (⟨S²⟩ is 2.72, against 2.00 for a pure triplet), which makes B2GP-PLYP-D3(BJ) less sure.", "ωB97M-V": 6.86, "PBE0-D3(BJ)": 7.03, "r²SCAN-D4": 7.41, "B2GP-PLYP-D3(BJ)": 6.9}], "agreement": {"margin": 0.05, "all methods": {"on_each_member's_sign": {"agree": 17, "disagree": 0}, "on_each_pair's_order": {"agree": 111, "disagree": 11, "too_close_to_tell": 14}}, "PBE0-D3(BJ) against ωB97M-V": {"on_each_member's_sign": {"agree": 17, "disagree": 0}, "on_each_pair's_order": {"agree": 125, "disagree": 2, "too_close_to_tell": 9}, "mean_difference": 0.191, "mean_absolute_difference_as_percent_of_the_mean_size": 2.6, "mean_absolute_difference_in_changes_between_members_as_percent_of_their_mean_size": 15.1}, "r²SCAN-D4 against ωB97M-V": {"on_each_member's_sign": {"agree": 17, "disagree": 0}, "on_each_pair's_order": {"agree": 119, "disagree": 6, "too_close_to_tell": 11}, "mean_difference": 0.547, "mean_absolute_difference_as_percent_of_the_mean_size": 7.5, "mean_absolute_difference_in_changes_between_members_as_percent_of_their_mean_size": 31.7}, "B2GP-PLYP-D3(BJ) against ωB97M-V": {"on_each_member's_sign": {"agree": 17, "disagree": 0}, "on_each_pair's_order": {"agree": 120, "disagree": 4, "too_close_to_tell": 12}, "mean_difference": 0.294, "mean_absolute_difference_as_percent_of_the_mean_size": 4.5, "mean_absolute_difference_in_changes_between_members_as_percent_of_their_mean_size": 69.3}, "CCSD(T) against ωB97M-V": {"on_each_member's_sign": {"agree": 5, "disagree": 0}, "on_each_pair's_order": {"agree": 10, "disagree": 0}, "mean_difference": 0.276, "mean_absolute_difference_as_percent_of_the_mean_size": 3.8, "mean_absolute_difference_in_changes_between_members_as_percent_of_their_mean_size": 3.5}}}, {"quantity": "the adiabatic ionisation energy, in eV", "methods_and_checks": ["Single points in PySCF, in a triple-zeta basis with diffuse functions (quadruple zeta for CCSD(T)), on ωB97X-D3(BJ) structures, with a shared spin–orbit shift and, unless the value is vertical, zero-point energy. A member may never have been made. Each ion has the lowest form that any start reached. Other isomers weren't searched for, and may lie lower. The check that follows covers only the members that are marked as within it. On 23 measured adiabatic ionisation energies of transition metals' compounds (small oxides, carbonyls, Cp compounds and three monofluorides), ωB97M-V is off by a mean of 0.22 eV (2.9%), which passes the limit of 5% that was set beforehand, as do its trends."], "members": [{"member": "Fe(chd)(CO)3 (L = chd, 1,3-cyclohexadiene)", "note": "The double hybrid lies 0.76 eV outside the other functionals' range for this value. Either side may be wrong, as where one determinant describes a species badly.", "ωB97M-V": 7.08, "PBE0-D3(BJ)": 7.27, "r²SCAN-D4": 7.55, "B2GP-PLYP-D3(BJ)": 8.31}, {"member": "Fe(C4H6)(CO)3 (L = C4H6, butadiene)", "ωB97M-V": 7.27, "PBE0-D3(BJ)": 7.49, "r²SCAN-D4": 7.8, "B2GP-PLYP-D3(BJ)": 8.4}, {"member": "Fe(dmbd)(CO)3 (L = dmbd, 2,3-dimethylbutadiene)", "note": "The double hybrid lies 0.67 eV outside the other functionals' range for this value. Either side may be wrong, as where one determinant describes a species badly.", "ωB97M-V": 7.06, "PBE0-D3(BJ)": 7.23, "r²SCAN-D4": 7.5, "B2GP-PLYP-D3(BJ)": 8.16}, {"member": "Fe(C2H4)(CO)3 (L = C2H4, ethylene)", "note": "The methods disagree on the spin of Fe(C2H4)(CO)3: the singlet is lower in B2GP-PLYP-D3(BJ), by up to 1.22 eV. The relaxed Fe(C2H4)(CO)3 is taken as the triplet in every method. The methods disagree on the spin of Fe(C2H4)(CO)3⁺: the doublet is lower in r²SCAN-D4 and B2GP-PLYP-D3(BJ), by up to 0.33 eV. The relaxed Fe(C2H4)(CO)3⁺ is taken as the quartet in every method. Its own record has more doubts.", "ωB97M-V": 6.47, "PBE0-D3(BJ)": 6.92, "r²SCAN-D4": 7.66, "B2GP-PLYP-D3(BJ)": 6.82}, {"member": "Fe(C2Me2)(CO)3 (L = C2Me2, 2-butyne)", "note": "The methods disagree on the spin of Fe(C2Me2)(CO)3⁺: the doublet is lower in r²SCAN-D4 and B2GP-PLYP-D3(BJ), by up to 0.16 eV. The relaxed Fe(C2Me2)(CO)3⁺ is taken as the quartet in every method. ωB97M-V lies 0.44 eV outside the other functionals' range for this value, so the main value is unsure. In smaller compounds of transition metals where it did so, CCSD(T) usually lay towards the others.", "ωB97M-V": 6.65, "PBE0-D3(BJ)": 7.09, "r²SCAN-D4": 8.01, "B2GP-PLYP-D3(BJ)": 8.51}, {"member": "Fe(CO)4 (L = CO, carbonyl)", "note": "It's within the check. The methods disagree on the spin of Fe(CO)4: the singlet is lower in B2GP-PLYP-D3(BJ), by up to 1.11 eV. The relaxed Fe(CO)4 is taken as the triplet in every method. The methods disagree on the spin of Fe(CO)4⁺: the quartet is lower in ωB97M-V, by up to 0.05 eV. The relaxed Fe(CO)4⁺ is taken as the doublet in every method. Its own record has more doubts.", "ωB97M-V": 6.96, "PBE0-D3(BJ)": 7.29, "r²SCAN-D4": 7.74, "B2GP-PLYP-D3(BJ)": 7.56, "CCSD(T)": 7.44}, {"member": "Fe(CO)3(N2) (L = N2, dinitrogen)", "note": "The methods disagree on the spin of Fe(CO)3(N2)⁺: the doublet is lower in r²SCAN-D4 and B2GP-PLYP-D3(BJ), by up to 0.26 eV. The relaxed Fe(CO)3(N2)⁺ is taken as the quartet in every method. ωB97M-V is 0.67 eV from CCSD(T) for this value, so the main value is unsure. Its own record has more doubts.", "ωB97M-V": 6.54, "PBE0-D3(BJ)": 7.05, "r²SCAN-D4": 7.88, "B2GP-PLYP-D3(BJ)": 6.93, "CCSD(T)": 7.21}, {"member": "Fe(CO)3(CNMe) (L = CNMe, methyl isocyanide)", "note": "The methods disagree on the spin of Fe(CO)3(CNMe): the singlet is lower in B2GP-PLYP-D3(BJ), by up to 1.66 eV. The relaxed Fe(CO)3(CNMe) is taken as the triplet in every method. In the reference determinant of B2GP-PLYP-D3(BJ), Fe(CO)3(CNMe) is a mixture of spins (⟨S²⟩ is 2.63, against 2.00 for a pure triplet), which makes B2GP-PLYP-D3(BJ) less sure. Its own record has more doubts.", "ωB97M-V": 6.15, "PBE0-D3(BJ)": 6.4, "r²SCAN-D4": 6.8, "B2GP-PLYP-D3(BJ)": 6.2}, {"member": "Fe(CO)3(PF3) (L = PF3, trifluorophosphine)", "note": "The methods disagree on the spin of Fe(CO)3(PF3): the singlet is lower in B2GP-PLYP-D3(BJ), by up to 0.17 eV. The relaxed Fe(CO)3(PF3) is taken as the triplet in every method. The methods disagree on the spin of Fe(CO)3(PF3)⁺: the quartet is lower in ωB97M-V, by up to 0.05 eV. The relaxed Fe(CO)3(PF3)⁺ is taken as the doublet in every method. Its own record has more doubts.", "ωB97M-V": 7.12, "PBE0-D3(BJ)": 7.37, "r²SCAN-D4": 7.73, "B2GP-PLYP-D3(BJ)": 7.84}, {"member": "Fe(CO)3(PH3) (L = PH3, phosphine)", "note": "The methods disagree on the spin of Fe(CO)3(PH3): the singlet is lower in B2GP-PLYP-D3(BJ), by up to 1.57 eV. The relaxed Fe(CO)3(PH3) is taken as the triplet in every method. The methods disagree on the spin of Fe(CO)3(PH3)⁺: the quartet is lower in ωB97M-V, by up to 0.10 eV. The relaxed Fe(CO)3(PH3)⁺ is taken as the doublet in every method. Its own record has more doubts.", "ωB97M-V": 6.54, "PBE0-D3(BJ)": 6.74, "r²SCAN-D4": 7.08, "B2GP-PLYP-D3(BJ)": 6.55, "CCSD(T)": 6.86}, {"member": "Fe(CO)3(NH3) (L = NH3, ammine)", "note": "The methods disagree on the spin of Fe(CO)3(NH3)⁺: the doublet is lower in r²SCAN-D4 and B2GP-PLYP-D3(BJ), by up to 0.24 eV. The relaxed Fe(CO)3(NH3)⁺ is taken as the quartet in every method. ωB97M-V is 0.60 eV from CCSD(T) for this value, so the main value is unsure. Its own record has more doubts.", "ωB97M-V": 6.07, "PBE0-D3(BJ)": 6.48, "r²SCAN-D4": 7.17, "B2GP-PLYP-D3(BJ)": 6.31, "CCSD(T)": 6.67}, {"member": "Fe(CO)3(NMe3) (L = NMe3, trimethylamine)", "note": "The methods disagree on the spin of Fe(CO)3(NMe3)⁺: the doublet is lower in r²SCAN-D4 and B2GP-PLYP-D3(BJ), by up to 0.15 eV. The relaxed Fe(CO)3(NMe3)⁺ is taken as the quartet in every method. In the reference determinant of B2GP-PLYP-D3(BJ), Fe(CO)3(NMe3) is a mixture of spins (⟨S²⟩ is 2.84, against 2.00 for a pure triplet), which makes B2GP-PLYP-D3(BJ) less sure.", "ωB97M-V": 5.93, "PBE0-D3(BJ)": 6.31, "r²SCAN-D4": 6.94, "B2GP-PLYP-D3(BJ)": 6.11}, {"member": "Fe(CO)3(py) (L = py, pyridine)", "note": "The methods disagree on the spin of Fe(CO)3(py)⁺: the doublet is lower in r²SCAN-D4 and B2GP-PLYP-D3(BJ), by up to 0.31 eV. The relaxed Fe(CO)3(py)⁺ is taken as the quartet in every method. In the reference determinant of B2GP-PLYP-D3(BJ), Fe(CO)3(py) is a mixture of spins (⟨S²⟩ is 2.84, against 2.00 for a pure triplet), which makes B2GP-PLYP-D3(BJ) less sure.", "ωB97M-V": 5.82, "PBE0-D3(BJ)": 6.22, "r²SCAN-D4": 6.88, "B2GP-PLYP-D3(BJ)": 6.01}, {"member": "Fe(CO)3(NCMe) (L = NCMe, acetonitrile)", "note": "The methods disagree on the spin of Fe(CO)3(NCMe)⁺: the doublet is lower in r²SCAN-D4 and B2GP-PLYP-D3(BJ), by up to 0.28 eV. The relaxed Fe(CO)3(NCMe)⁺ is taken as the quartet in every method. In the reference determinant of B2GP-PLYP-D3(BJ), Fe(CO)3(NCMe) is a mixture of spins (⟨S²⟩ is 2.77, against 2.00 for a pure triplet), which makes B2GP-PLYP-D3(BJ) less sure.", "ωB97M-V": 5.84, "PBE0-D3(BJ)": 6.27, "r²SCAN-D4": 7.0, "B2GP-PLYP-D3(BJ)": 6.12}, {"member": "Fe(CO)3(OH2) (L = OH2, aqua)", "note": "The methods disagree on the spin of Fe(CO)3(OH2)⁺: the doublet is lower in r²SCAN-D4, by up to 0.18 eV. The relaxed Fe(CO)3(OH2)⁺ is taken as the quartet in every method. ωB97M-V is 0.60 eV from CCSD(T) for this value, so the main value is unsure. Its own record has more doubts.", "ωB97M-V": 6.08, "PBE0-D3(BJ)": 6.51, "r²SCAN-D4": 7.23, "B2GP-PLYP-D3(BJ)": 6.27, "CCSD(T)": 6.68}, {"member": "Fe(CO)3(thf) (L = thf, tetrahydrofuran)", "note": "The methods disagree on the spin of Fe(CO)3(thf)⁺: the doublet is lower in r²SCAN-D4 and B2GP-PLYP-D3(BJ), by up to 0.18 eV. The relaxed Fe(CO)3(thf)⁺ is taken as the quartet in every method. In the reference determinant of B2GP-PLYP-D3(BJ), Fe(CO)3(thf) is a mixture of spins (⟨S²⟩ is 2.87, against 2.00 for a pure triplet), which makes B2GP-PLYP-D3(BJ) less sure.", "ωB97M-V": 5.82, "PBE0-D3(BJ)": 6.22, "r²SCAN-D4": 6.88, "B2GP-PLYP-D3(BJ)": 5.97}, {"member": "Fe(CO)3(SMe2) (L = SMe2, dimethyl sulfide)", "note": "The methods disagree on the spin of Fe(CO)3(SMe2): the singlet is lower in B2GP-PLYP-D3(BJ), by up to 1.73 eV. The relaxed Fe(CO)3(SMe2) is taken as the triplet in every method. The methods disagree on the spin of Fe(CO)3(SMe2)⁺: the quartet is lower in ωB97M-V, by up to 0.11 eV. The relaxed Fe(CO)3(SMe2)⁺ is taken as the doublet in every method. Its own record has more doubts.", "ωB97M-V": 6.3, "PBE0-D3(BJ)": 6.53, "r²SCAN-D4": 6.83, "B2GP-PLYP-D3(BJ)": 6.24}], "agreement": {"margin": 0.05, "all methods": {"on_each_member's_sign": {"agree": 17, "disagree": 0}, "on_each_pair's_order": {"agree": 95, "disagree": 30, "too_close_to_tell": 11}}, "PBE0-D3(BJ) against ωB97M-V": {"on_each_member's_sign": {"agree": 17, "disagree": 0}, "on_each_pair's_order": {"agree": 120, "disagree": 4, "too_close_to_tell": 12}, "mean_difference": 0.335, "mean_absolute_difference_as_percent_of_the_mean_size": 5.2, "mean_absolute_difference_in_changes_between_members_as_percent_of_their_mean_size": 21.7}, "r²SCAN-D4 against ωB97M-V": {"on_each_member's_sign": {"agree": 17, "disagree": 0}, "on_each_pair's_order": {"agree": 97, "disagree": 28, "too_close_to_tell": 11}, "mean_difference": 0.881, "mean_absolute_difference_as_percent_of_the_mean_size": 13.7, "mean_absolute_difference_in_changes_between_members_as_percent_of_their_mean_size": 63.8}, "B2GP-PLYP-D3(BJ) against ωB97M-V": {"on_each_member's_sign": {"agree": 17, "disagree": 0}, "on_each_pair's_order": {"agree": 116, "disagree": 10, "too_close_to_tell": 10}, "mean_difference": 0.506, "mean_absolute_difference_as_percent_of_the_mean_size": 8.0, "mean_absolute_difference_in_changes_between_members_as_percent_of_their_mean_size": 97.4}, "CCSD(T) against ωB97M-V": {"on_each_member's_sign": {"agree": 5, "disagree": 0}, "on_each_pair's_order": {"agree": 8, "disagree": 0, "too_close_to_tell": 2}, "mean_difference": 0.534, "mean_absolute_difference_as_percent_of_the_mean_size": 8.3, "mean_absolute_difference_in_changes_between_members_as_percent_of_their_mean_size": 36.6}}}, {"quantity": "the adiabatic electron affinity, in eV", "methods_and_checks": ["Single points in PySCF, in a triple-zeta basis with diffuse functions (quadruple zeta for CCSD(T)), on ωB97X-D3(BJ) structures, with a shared spin–orbit shift and, unless the value is vertical, zero-point energy. A member may never have been made. Each ion has the lowest form that any start reached. Other isomers weren't searched for, and may lie lower. The check that follows covers only the members that are marked as within it. On 36 measured adiabatic electron affinities of transition metals' compounds (mostly oxides and carbonyls, with only two halides), ωB97M-V is off by a mean of 0.20 eV (9.8%), which passes the limit of 12% that was set beforehand, as do its trends."], "members": [{"member": "Fe(chd)(CO)3 (L = chd, 1,3-cyclohexadiene)", "note": "Fe(chd)(CO)3⁻ has 2 stretched or broken Fe–C bonds (2.93, 3.48 Å). So this value isn't comparable with an intact ion's. The double hybrid lies 1.40 eV outside the other functionals' range for this value. Either side may be wrong, as where one determinant describes a species badly. In the reference determinant of B2GP-PLYP-D3(BJ), Fe(chd)(CO)3⁻ is a mixture of spins (⟨S²⟩ is 1.93, against 0.75 for a pure doublet), which makes B2GP-PLYP-D3(BJ) less sure.", "ωB97M-V": 0.62, "PBE0-D3(BJ)": 0.9, "r²SCAN-D4": 0.97, "B2GP-PLYP-D3(BJ)": -0.78}, {"member": "Fe(C4H6)(CO)3 (L = C4H6, butadiene)", "note": "Fe(C4H6)(CO)3⁻ has 2 stretched or broken Fe–C bonds (2.93, 4.04 Å). So this value isn't comparable with an intact ion's. The double hybrid lies 1.21 eV outside the other functionals' range for this value. Either side may be wrong, as where one determinant describes a species badly. In the reference determinant of B2GP-PLYP-D3(BJ), Fe(C4H6)(CO)3⁻ is a mixture of spins (⟨S²⟩ is 1.91, against 0.75 for a pure doublet), which makes B2GP-PLYP-D3(BJ) less sure.", "ωB97M-V": 0.66, "PBE0-D3(BJ)": 0.95, "r²SCAN-D4": 1.05, "B2GP-PLYP-D3(BJ)": -0.55}, {"member": "Fe(dmbd)(CO)3 (L = dmbd, 2,3-dimethylbutadiene)", "note": "Fe(dmbd)(CO)3⁻ has 1 stretched or broken Fe–C bond (3.49 Å). So this value isn't comparable with an intact ion's. The double hybrid lies 1.27 eV outside the other functionals' range for this value. Either side may be wrong, as where one determinant describes a species badly. In the reference determinant of B2GP-PLYP-D3(BJ), Fe(dmbd)(CO)3⁻ is a mixture of spins (⟨S²⟩ is 1.92, against 0.75 for a pure doublet), which makes B2GP-PLYP-D3(BJ) less sure.", "ωB97M-V": 0.49, "PBE0-D3(BJ)": 0.75, "r²SCAN-D4": 0.84, "B2GP-PLYP-D3(BJ)": -0.79}, {"member": "Fe(C2H4)(CO)3 (L = C2H4, ethylene)", "note": "The methods disagree on the spin of Fe(C2H4)(CO)3: the singlet is lower in B2GP-PLYP-D3(BJ), by up to 1.22 eV. The relaxed Fe(C2H4)(CO)3 is taken as the triplet in every method. In B2GP-PLYP-D3(BJ) the adiabatic affinity is above the vertical detachment energy, by up to 0.86 eV in electronic energy, which a method's own lowest structures and states couldn't give. These are single points on ωB97X-D3(BJ)'s, so at least one of the two values is poor there. Its own record has more doubts.", "ωB97M-V": 1.77, "PBE0-D3(BJ)": 1.98, "r²SCAN-D4": 2.32, "B2GP-PLYP-D3(BJ)": 2.03}, {"member": "Fe(C2Me2)(CO)3 (L = C2Me2, 2-butyne)", "note": "The double hybrid lies 1.13 eV outside the other functionals' range for this value. Either side may be wrong, as where one determinant describes a species badly. In the reference determinant of B2GP-PLYP-D3(BJ), Fe(C2Me2)(CO)3⁻ is a mixture of spins (⟨S²⟩ is 1.82, against 0.75 for a pure doublet), which makes B2GP-PLYP-D3(BJ) less sure.", "ωB97M-V": 1.37, "PBE0-D3(BJ)": 1.57, "r²SCAN-D4": 1.66, "B2GP-PLYP-D3(BJ)": 0.24}, {"member": "Fe(CO)4 (L = CO, carbonyl)", "note": "The methods disagree on the spin of Fe(CO)4: the singlet is lower in B2GP-PLYP-D3(BJ), by up to 1.11 eV. The relaxed Fe(CO)4 is taken as the triplet in every method. ωB97M-V is 0.45 eV from CCSD(T) for this value, so the main value is unsure. Its own record has more doubts.", "ωB97M-V": 1.92, "PBE0-D3(BJ)": 2.18, "r²SCAN-D4": 2.58, "B2GP-PLYP-D3(BJ)": 2.08, "CCSD(T)": 2.38}, {"member": "Fe(CO)3(N2) (L = N2, dinitrogen)", "note": "ωB97M-V is 0.48 eV from CCSD(T) for this value, so the main value is unsure. In the reference determinant of CCSD(T), Fe(CO)3(N2) is a mixture of spins (⟨S²⟩ is 2.36, against 2.00 for a pure triplet), which makes CCSD(T) and B2GP-PLYP-D3(BJ) less sure. Its own record has more doubts.", "ωB97M-V": 1.47, "PBE0-D3(BJ)": 1.83, "r²SCAN-D4": 2.3, "B2GP-PLYP-D3(BJ)": 1.63, "CCSD(T)": 1.95}, {"member": "Fe(CO)3(CNMe) (L = CNMe, methyl isocyanide)", "note": "The methods disagree on the spin of Fe(CO)3(CNMe): the singlet is lower in B2GP-PLYP-D3(BJ), by up to 1.66 eV. The relaxed Fe(CO)3(CNMe) is taken as the triplet in every method. In the reference determinant of B2GP-PLYP-D3(BJ), Fe(CO)3(CNMe) is a mixture of spins (⟨S²⟩ is 2.63, against 2.00 for a pure triplet), which makes B2GP-PLYP-D3(BJ) less sure. Its own record has more doubts.", "ωB97M-V": 1.32, "PBE0-D3(BJ)": 1.63, "r²SCAN-D4": 2.08, "B2GP-PLYP-D3(BJ)": 1.6}, {"member": "Fe(CO)3(PF3) (L = PF3, trifluorophosphine)", "note": "The methods disagree on the spin of Fe(CO)3(PF3): the singlet is lower in B2GP-PLYP-D3(BJ), by up to 0.17 eV. The relaxed Fe(CO)3(PF3) is taken as the triplet in every method. In the reference determinant of B2GP-PLYP-D3(BJ), Fe(CO)3(PF3) is a mixture of spins (⟨S²⟩ is 2.34, against 2.00 for a pure triplet), which makes B2GP-PLYP-D3(BJ) less sure. Its own record has more doubts.", "ωB97M-V": 2.2, "PBE0-D3(BJ)": 2.37, "r²SCAN-D4": 2.72, "B2GP-PLYP-D3(BJ)": 2.32}, {"member": "Fe(CO)3(PH3) (L = PH3, phosphine)", "note": "The methods disagree on the spin of Fe(CO)3(PH3): the singlet is lower in B2GP-PLYP-D3(BJ), by up to 1.57 eV. The relaxed Fe(CO)3(PH3) is taken as the triplet in every method. ωB97M-V is 0.50 eV from CCSD(T) for this value, so the main value is unsure. Its own record has more doubts.", "ωB97M-V": 1.32, "PBE0-D3(BJ)": 1.57, "r²SCAN-D4": 1.96, "B2GP-PLYP-D3(BJ)": 3.56, "CCSD(T)": 1.83}, {"member": "Fe(CO)3(NH3) (L = NH3, ammine)", "note": "ωB97M-V is 0.37 eV from CCSD(T) for this value, so the main value is unsure. In the reference determinant of CCSD(T), Fe(CO)3(NH3) is a mixture of spins (⟨S²⟩ is 2.49, against 2.00 for a pure triplet), which makes CCSD(T) and B2GP-PLYP-D3(BJ) less sure. Its own record has more doubts.", "ωB97M-V": 0.44, "PBE0-D3(BJ)": 0.63, "r²SCAN-D4": 1.0, "B2GP-PLYP-D3(BJ)": 0.34, "CCSD(T)": 0.82}, {"member": "Fe(CO)3(NMe3) (L = NMe3, trimethylamine)", "note": "In the reference determinant of B2GP-PLYP-D3(BJ), Fe(CO)3(NMe3) is a mixture of spins (⟨S²⟩ is 2.84, against 2.00 for a pure triplet), which makes B2GP-PLYP-D3(BJ) less sure. In ωB97M-V, Fe(CO)3(NMe3)⁻ is a mixture of spins (⟨S²⟩ is 0.92, against 0.75 for a pure doublet), and no energy is corrected for that.", "ωB97M-V": 0.53, "PBE0-D3(BJ)": 0.71, "r²SCAN-D4": 1.1, "B2GP-PLYP-D3(BJ)": 0.4}, {"member": "Fe(CO)3(py) (L = py, pyridine)", "note": "In the reference determinant of B2GP-PLYP-D3(BJ), Fe(CO)3(py) is a mixture of spins (⟨S²⟩ is 2.84, against 2.00 for a pure triplet), which makes B2GP-PLYP-D3(BJ) less sure. In ωB97M-V, Fe(CO)3(py)⁻ is a mixture of spins (⟨S²⟩ is 1.68, against 0.75 for a pure doublet), and no energy is corrected for that.", "ωB97M-V": 0.9, "PBE0-D3(BJ)": 1.17, "r²SCAN-D4": 1.51, "B2GP-PLYP-D3(BJ)": 0.63}, {"member": "Fe(CO)3(NCMe) (L = NCMe, acetonitrile)", "note": "Fe(CO)3(NCMe)⁻ has 1 stretched or broken Fe–N bond (3.14 Å), 1 stretched or broken C–C bond (2.74 Å) and 2 new Fe–C contacts at a bonding distance (1.98, 2.05 Å). So this value isn't comparable with an intact ion's. That form came from a start with a ligand already split, which anions with most other ligands didn't have. The double hybrid lies 0.86 eV outside the other functionals' range for this value. Either side may be wrong, as where one determinant describes a species badly. In the reference determinant of B2GP-PLYP-D3(BJ), Fe(CO)3(NCMe) is a mixture of spins (⟨S²⟩ is 2.77, against 2.00 for a pure triplet), which makes B2GP-PLYP-D3(BJ) less sure. Its own record has more doubts.", "ωB97M-V": 1.93, "PBE0-D3(BJ)": 1.79, "r²SCAN-D4": 2.03, "B2GP-PLYP-D3(BJ)": 2.89}, {"member": "Fe(CO)3(OH2) (L = OH2, aqua)", "note": "Fe(CO)3(OH2)⁻ has 1 stretched or broken Fe–O bond (2.97 Å). Without the long bond, its pieces are C3FeO3 (Hirshfeld charge -0.98) and OH2 (Hirshfeld charge -0.02). So this value isn't comparable with an intact ion's. The methods disagree on the spin of Fe(CO)3(OH2)⁻: the quartet is lower in B2GP-PLYP-D3(BJ), by up to 0.68 eV. The relaxed Fe(CO)3(OH2)⁻ is taken as the doublet in every method. The double hybrid lies 0.89 eV outside the other functionals' range for this value. Either side may be wrong, as where one determinant describes a species badly. Its own record has more doubts.", "ωB97M-V": 0.92, "PBE0-D3(BJ)": 1.14, "r²SCAN-D4": 1.4, "B2GP-PLYP-D3(BJ)": 0.03, "CCSD(T)": 1.19}, {"member": "Fe(CO)3(thf) (L = thf, tetrahydrofuran)", "note": "In the reference determinant of B2GP-PLYP-D3(BJ), Fe(CO)3(thf) is a mixture of spins (⟨S²⟩ is 2.87, against 2.00 for a pure triplet), which makes B2GP-PLYP-D3(BJ) less sure. In ωB97M-V, Fe(CO)3(thf)⁻ is a mixture of spins (⟨S²⟩ is 1.03, against 0.75 for a pure doublet), and no energy is corrected for that.", "ωB97M-V": 0.6, "PBE0-D3(BJ)": 0.77, "r²SCAN-D4": 1.15, "B2GP-PLYP-D3(BJ)": 0.43}, {"member": "Fe(CO)3(SMe2) (L = SMe2, dimethyl sulfide)", "note": "Fe(CO)3(SMe2)⁻ has 1 stretched or broken C–S bond (2.86 Å) and 1 new Fe–C contact at a bonding distance (2.06 Å). So this value isn't comparable with an intact ion's. That form came from a start with a ligand already split, which anions with most other ligands didn't have. The methods disagree on the spin of Fe(CO)3(SMe2): the singlet is lower in B2GP-PLYP-D3(BJ), by up to 1.73 eV. The relaxed Fe(CO)3(SMe2) is taken as the triplet in every method. In the reference determinant of B2GP-PLYP-D3(BJ), Fe(CO)3(SMe2) is a mixture of spins (⟨S²⟩ is 2.72, against 2.00 for a pure triplet), which makes B2GP-PLYP-D3(BJ) less sure. Its own record has more doubts.", "ωB97M-V": 1.92, "PBE0-D3(BJ)": 1.9, "r²SCAN-D4": 2.26, "B2GP-PLYP-D3(BJ)": 2.83}], "agreement": {"margin": 0.05, "all methods": {"on_each_member's_sign": {"agree": 13, "disagree": 3, "too_close_to_tell": 1}, "on_each_pair's_order": {"agree": 94, "disagree": 29, "too_close_to_tell": 13}}, "PBE0-D3(BJ) against ωB97M-V": {"on_each_member's_sign": {"agree": 17, "disagree": 0}, "on_each_pair's_order": {"agree": 121, "disagree": 2, "too_close_to_tell": 13}, "mean_difference": 0.204, "mean_absolute_difference_as_percent_of_the_mean_size": 18.5, "mean_absolute_difference_in_changes_between_members_as_percent_of_their_mean_size": 17.5}, "r²SCAN-D4 against ωB97M-V": {"on_each_member's_sign": {"agree": 17, "disagree": 0}, "on_each_pair's_order": {"agree": 113, "disagree": 5, "too_close_to_tell": 18}, "mean_difference": 0.503, "mean_absolute_difference_as_percent_of_the_mean_size": 42.0, "mean_absolute_difference_in_changes_between_members_as_percent_of_their_mean_size": 30.1}, "B2GP-PLYP-D3(BJ) against ωB97M-V": {"on_each_member's_sign": {"agree": 13, "disagree": 3, "too_close_to_tell": 1}, "on_each_pair's_order": {"agree": 101, "disagree": 20, "too_close_to_tell": 15}, "mean_difference": -0.0876, "mean_absolute_difference_as_percent_of_the_mean_size": 57.3, "mean_absolute_difference_in_changes_between_members_as_percent_of_their_mean_size": 150.3}, "CCSD(T) against ωB97M-V": {"on_each_member's_sign": {"agree": 5, "disagree": 0}, "on_each_pair's_order": {"agree": 10, "disagree": 0}, "mean_difference": 0.42, "mean_absolute_difference_as_percent_of_the_mean_size": 34.6, "mean_absolute_difference_in_changes_between_members_as_percent_of_their_mean_size": 16.5}}}, {"quantity": "the peak of the total cross section for ionisation by electrons, in Å²", "methods_and_checks": ["The binary-encounter-Bethe (BEB) model, on PySCF's Hartree–Fock orbitals with its threshold moved to DFT's ionisation energy, or on G₀W₀'s levels from ωB97X-D3(BJ). Both have core potentials beyond Ne. On 1 measured peak cross section of a transition metal's compound, BEB on Hartree–Fock's levels is off by 0.30 Å² (2.0%), but that is too few to judge."], "members": [{"member": "Fe(chd)(CO)3 (L = chd, 1,3-cyclohexadiene)", "BEB on Hartree–Fock's levels": 23.2, "BEB on G₀W₀'s levels": 28.1}, {"member": "Fe(C4H6)(CO)3 (L = C4H6, butadiene)", "BEB on Hartree–Fock's levels": 19.1, "BEB on G₀W₀'s levels": 23.1}, {"member": "Fe(dmbd)(CO)3 (L = dmbd, 2,3-dimethylbutadiene)", "BEB on Hartree–Fock's levels": 24.0, "BEB on G₀W₀'s levels": 28.8}, {"member": "Fe(C2H4)(CO)3 (L = C2H4, ethylene)", "note": "The methods disagree on the spin of Fe(C2H4)(CO)3: the singlet is lower in B2GP-PLYP-D3(BJ), by up to 1.22 eV. The relaxed Fe(C2H4)(CO)3 is taken as the triplet in every method. In the reference determinant of B2GP-PLYP-D3(BJ), Fe(C2H4)(CO)3 is a mixture of spins (⟨S²⟩ is 2.67, against 2.00 for a pure triplet), which makes B2GP-PLYP-D3(BJ) less sure.", "BEB on Hartree–Fock's levels": 15.3, "BEB on G₀W₀'s levels": 19.0}, {"member": "Fe(C2Me2)(CO)3 (L = C2Me2, 2-butyne)", "BEB on Hartree–Fock's levels": 20.2, "BEB on G₀W₀'s levels": 23.1}, {"member": "Fe(CO)4 (L = CO, carbonyl)", "note": "The methods disagree on the spin of Fe(CO)4: the singlet is lower in B2GP-PLYP-D3(BJ), by up to 1.11 eV. The relaxed Fe(CO)4 is taken as the triplet in every method. In the reference determinant of B2GP-PLYP-D3(BJ), Fe(CO)4 is a mixture of spins (⟨S²⟩ is 2.44, against 2.00 for a pure triplet), which makes B2GP-PLYP-D3(BJ) less sure.", "BEB on Hartree–Fock's levels": 12.8, "BEB on G₀W₀'s levels": 16.0}, {"member": "Fe(CO)3(N2) (L = N2, dinitrogen)", "note": "Hartree–Fock's electronic state is only partly like DFT's, so the sum on its levels is rougher than usual. In the reference determinant of CCSD(T), Fe(CO)3(N2) is a mixture of spins (⟨S²⟩ is 2.36, against 2.00 for a pure triplet), which makes CCSD(T) and B2GP-PLYP-D3(BJ) less sure.", "BEB on Hartree–Fock's levels": 13.0, "BEB on G₀W₀'s levels": 16.4}, {"member": "Fe(CO)3(CNMe) (L = CNMe, methyl isocyanide)", "note": "The methods disagree on the spin of Fe(CO)3(CNMe): the singlet is lower in B2GP-PLYP-D3(BJ), by up to 1.66 eV. The relaxed Fe(CO)3(CNMe) is taken as the triplet in every method. In the reference determinant of B2GP-PLYP-D3(BJ), Fe(CO)3(CNMe) is a mixture of spins (⟨S²⟩ is 2.63, against 2.00 for a pure triplet), which makes B2GP-PLYP-D3(BJ) less sure.", "BEB on Hartree–Fock's levels": 16.4, "BEB on G₀W₀'s levels": 20.6}, {"member": "Fe(CO)3(PF3) (L = PF3, trifluorophosphine)", "note": "The methods disagree on the spin of Fe(CO)3(PF3): the singlet is lower in B2GP-PLYP-D3(BJ), by up to 0.17 eV. The relaxed Fe(CO)3(PF3) is taken as the triplet in every method. In the reference determinant of B2GP-PLYP-D3(BJ), Fe(CO)3(PF3) is a mixture of spins (⟨S²⟩ is 2.34, against 2.00 for a pure triplet), which makes B2GP-PLYP-D3(BJ) less sure.", "BEB on Hartree–Fock's levels": 15.3, "BEB on G₀W₀'s levels": 18.8}, {"member": "Fe(CO)3(PH3) (L = PH3, phosphine)", "note": "The methods disagree on the spin of Fe(CO)3(PH3): the singlet is lower in B2GP-PLYP-D3(BJ), by up to 1.57 eV. The relaxed Fe(CO)3(PH3) is taken as the triplet in every method. In the reference determinant of CCSD(T), Fe(CO)3(PH3) is a mixture of spins (⟨S²⟩ is 2.31, against 2.00 for a pure triplet), which makes CCSD(T) and B2GP-PLYP-D3(BJ) less sure.", "BEB on Hartree–Fock's levels": 14.7, "BEB on G₀W₀'s levels": 18.4}, {"member": "Fe(CO)3(NH3) (L = NH3, ammine)", "note": "In the reference determinant of CCSD(T), Fe(CO)3(NH3) is a mixture of spins (⟨S²⟩ is 2.49, against 2.00 for a pure triplet), which makes CCSD(T) and B2GP-PLYP-D3(BJ) less sure.", "BEB on Hartree–Fock's levels": 14.1, "BEB on G₀W₀'s levels": 17.5}, {"member": "Fe(CO)3(NMe3) (L = NMe3, trimethylamine)", "note": "In the reference determinant of B2GP-PLYP-D3(BJ), Fe(CO)3(NMe3) is a mixture of spins (⟨S²⟩ is 2.84, against 2.00 for a pure triplet), which makes B2GP-PLYP-D3(BJ) less sure.", "BEB on Hartree–Fock's levels": 20.4, "BEB on G₀W₀'s levels": 25.2}, {"member": "Fe(CO)3(py) (L = py, pyridine)", "note": "In the reference determinant of B2GP-PLYP-D3(BJ), Fe(CO)3(py) is a mixture of spins (⟨S²⟩ is 2.84, against 2.00 for a pure triplet), which makes B2GP-PLYP-D3(BJ) less sure.", "BEB on Hartree–Fock's levels": 21.8, "BEB on G₀W₀'s levels": 27.0}, {"member": "Fe(CO)3(NCMe) (L = NCMe, acetonitrile)", "note": "In the reference determinant of B2GP-PLYP-D3(BJ), Fe(CO)3(NCMe) is a mixture of spins (⟨S²⟩ is 2.77, against 2.00 for a pure triplet), which makes B2GP-PLYP-D3(BJ) less sure.", "BEB on Hartree–Fock's levels": 17.1, "BEB on G₀W₀'s levels": 20.8}, {"member": "Fe(CO)3(OH2) (L = OH2, aqua)", "note": "In the reference determinant of CCSD(T), Fe(CO)3(OH2) is a mixture of spins (⟨S²⟩ is 2.55, against 2.00 for a pure triplet), which makes CCSD(T) and B2GP-PLYP-D3(BJ) less sure.", "BEB on Hartree–Fock's levels": 13.1, "BEB on G₀W₀'s levels": 16.8}, {"member": "Fe(CO)3(thf) (L = thf, tetrahydrofuran)", "note": "In the reference determinant of B2GP-PLYP-D3(BJ), Fe(CO)3(thf) is a mixture of spins (⟨S²⟩ is 2.87, against 2.00 for a pure triplet), which makes B2GP-PLYP-D3(BJ) less sure.", "BEB on Hartree–Fock's levels": 21.3, "BEB on G₀W₀'s levels": 26.2}, {"member": "Fe(CO)3(SMe2) (L = SMe2, dimethyl sulfide)", "note": "The methods disagree on the spin of Fe(CO)3(SMe2): the singlet is lower in B2GP-PLYP-D3(BJ), by up to 1.73 eV. The relaxed Fe(CO)3(SMe2) is taken as the triplet in every method. In the reference determinant of B2GP-PLYP-D3(BJ), Fe(CO)3(SMe2) is a mixture of spins (⟨S²⟩ is 2.72, against 2.00 for a pure triplet), which makes B2GP-PLYP-D3(BJ) less sure.", "BEB on Hartree–Fock's levels": 19.0, "BEB on G₀W₀'s levels": 23.7}], "agreement": {"BEB on G₀W₀'s levels against BEB on Hartree–Fock's levels": {"on_each_member's_sign": {"agree": 17, "disagree": 0}, "on_each_pair's_order": {"agree": 132, "disagree": 2, "too_close_to_tell": 2}, "mean_difference": 4.04, "mean_absolute_difference_as_percent_of_the_mean_size": 22.8, "mean_absolute_difference_in_changes_between_members_as_percent_of_their_mean_size": 18.8}}}, {"quantity": "the mean static electronic polarisability, in Å³", "methods_and_checks": ["ωB97M-V without its VV10 term, in PySCF, with all electrons in x2c-TZVPPall and diffuse functions. The polarisability is the electronic part alone, from the dipole in small static fields. The check that follows covers only the members that are marked as within it. On 16 measured polarisabilities (of hydrides, halides, three metallocenes and OsO4), ωB97M-V is off by a mean of 0.31 Å³ (3.6%), which passes the limit of 6% that was set beforehand, as do its trends."], "members": [{"member": "Fe(chd)(CO)3 (L = chd, 1,3-cyclohexadiene)", "ωB97M-V": 20.2}, {"member": "Fe(C4H6)(CO)3 (L = C4H6, butadiene)", "ωB97M-V": 17.4}, {"member": "Fe(dmbd)(CO)3 (L = dmbd, 2,3-dimethylbutadiene)", "ωB97M-V": 20.9}, {"member": "Fe(C2H4)(CO)3 (L = C2H4, ethylene)", "note": "The methods disagree on the spin of Fe(C2H4)(CO)3: the singlet is lower in B2GP-PLYP-D3(BJ), by up to 1.22 eV. The relaxed Fe(C2H4)(CO)3 is taken as the triplet in every method. In the reference determinant of B2GP-PLYP-D3(BJ), Fe(C2H4)(CO)3 is a mixture of spins (⟨S²⟩ is 2.67, against 2.00 for a pure triplet), which makes B2GP-PLYP-D3(BJ) less sure.", "ωB97M-V": 16.0}, {"member": "Fe(C2Me2)(CO)3 (L = C2Me2, 2-butyne)", "ωB97M-V": 18.3}, {"member": "Fe(CO)4 (L = CO, carbonyl)", "note": "The methods disagree on the spin of Fe(CO)4: the singlet is lower in B2GP-PLYP-D3(BJ), by up to 1.11 eV. The relaxed Fe(CO)4 is taken as the triplet in every method. In the reference determinant of B2GP-PLYP-D3(BJ), Fe(CO)4 is a mixture of spins (⟨S²⟩ is 2.44, against 2.00 for a pure triplet), which makes B2GP-PLYP-D3(BJ) less sure.", "ωB97M-V": 14.2}, {"member": "Fe(CO)3(N2) (L = N2, dinitrogen)", "note": "In the reference determinant of CCSD(T), Fe(CO)3(N2) is a mixture of spins (⟨S²⟩ is 2.36, against 2.00 for a pure triplet), which makes CCSD(T) and B2GP-PLYP-D3(BJ) less sure.", "ωB97M-V": 14.5}, {"member": "Fe(CO)3(CNMe) (L = CNMe, methyl isocyanide)", "note": "The methods disagree on the spin of Fe(CO)3(CNMe): the singlet is lower in B2GP-PLYP-D3(BJ), by up to 1.66 eV. The relaxed Fe(CO)3(CNMe) is taken as the triplet in every method. In the reference determinant of B2GP-PLYP-D3(BJ), Fe(CO)3(CNMe) is a mixture of spins (⟨S²⟩ is 2.63, against 2.00 for a pure triplet), which makes B2GP-PLYP-D3(BJ) less sure.", "ωB97M-V": 18.0}, {"member": "Fe(CO)3(PF3) (L = PF3, trifluorophosphine)", "note": "The methods disagree on the spin of Fe(CO)3(PF3): the singlet is lower in B2GP-PLYP-D3(BJ), by up to 0.17 eV. The relaxed Fe(CO)3(PF3) is taken as the triplet in every method. In the reference determinant of B2GP-PLYP-D3(BJ), Fe(CO)3(PF3) is a mixture of spins (⟨S²⟩ is 2.34, against 2.00 for a pure triplet), which makes B2GP-PLYP-D3(BJ) less sure.", "ωB97M-V": 15.4}, {"member": "Fe(CO)3(PH3) (L = PH3, phosphine)", "note": "The methods disagree on the spin of Fe(CO)3(PH3): the singlet is lower in B2GP-PLYP-D3(BJ), by up to 1.57 eV. The relaxed Fe(CO)3(PH3) is taken as the triplet in every method. In the reference determinant of CCSD(T), Fe(CO)3(PH3) is a mixture of spins (⟨S²⟩ is 2.31, against 2.00 for a pure triplet), which makes CCSD(T) and B2GP-PLYP-D3(BJ) less sure.", "ωB97M-V": 16.4}, {"member": "Fe(CO)3(NH3) (L = NH3, ammine)", "note": "In the reference determinant of CCSD(T), Fe(CO)3(NH3) is a mixture of spins (⟨S²⟩ is 2.49, against 2.00 for a pure triplet), which makes CCSD(T) and B2GP-PLYP-D3(BJ) less sure.", "ωB97M-V": 13.7}, {"member": "Fe(CO)3(NMe3) (L = NMe3, trimethylamine)", "note": "In the reference determinant of B2GP-PLYP-D3(BJ), Fe(CO)3(NMe3) is a mixture of spins (⟨S²⟩ is 2.84, against 2.00 for a pure triplet), which makes B2GP-PLYP-D3(BJ) less sure.", "ωB97M-V": 18.8}, {"member": "Fe(CO)3(py) (L = py, pyridine)", "note": "In the reference determinant of B2GP-PLYP-D3(BJ), Fe(CO)3(py) is a mixture of spins (⟨S²⟩ is 2.84, against 2.00 for a pure triplet), which makes B2GP-PLYP-D3(BJ) less sure.", "ωB97M-V": 21.8}, {"member": "Fe(CO)3(NCMe) (L = NCMe, acetonitrile)", "note": "In the reference determinant of B2GP-PLYP-D3(BJ), Fe(CO)3(NCMe) is a mixture of spins (⟨S²⟩ is 2.77, against 2.00 for a pure triplet), which makes B2GP-PLYP-D3(BJ) less sure.", "ωB97M-V": 17.5}, {"member": "Fe(CO)3(OH2) (L = OH2, aqua)", "note": "In the reference determinant of CCSD(T), Fe(CO)3(OH2) is a mixture of spins (⟨S²⟩ is 2.55, against 2.00 for a pure triplet), which makes CCSD(T) and B2GP-PLYP-D3(BJ) less sure.", "ωB97M-V": 13.0}, {"member": "Fe(CO)3(thf) (L = thf, tetrahydrofuran)", "note": "In the reference determinant of B2GP-PLYP-D3(BJ), Fe(CO)3(thf) is a mixture of spins (⟨S²⟩ is 2.87, against 2.00 for a pure triplet), which makes B2GP-PLYP-D3(BJ) less sure.", "ωB97M-V": 19.3}, {"member": "Fe(CO)3(SMe2) (L = SMe2, dimethyl sulfide)", "note": "The methods disagree on the spin of Fe(CO)3(SMe2): the singlet is lower in B2GP-PLYP-D3(BJ), by up to 1.73 eV. The relaxed Fe(CO)3(SMe2) is taken as the triplet in every method. In the reference determinant of B2GP-PLYP-D3(BJ), Fe(CO)3(SMe2) is a mixture of spins (⟨S²⟩ is 2.72, against 2.00 for a pure triplet), which makes B2GP-PLYP-D3(BJ) less sure.", "ωB97M-V": 19.1}]}]}